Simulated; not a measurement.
{"material": "amorphous AlN on Si", "family": "amorphous insulators on silicon, germanium and other cubic channels", "design": {"channel": "Si", "host": "Al", "guest": null, "share": 0.2, "nitrogen": 1}, "what": "one periodic stack of amorphous AlN and Si(001), with two interfaces", "formula": "Al83N93OSi88", "method": "A stack is periodic, with two abrupt interfaces on Si(001), and has no native oxide, interlayer, hydrogen or fixed charge. The insulator has just enough extra anions to take the electrons of the faces' cut bonds. The insulator was melted and quenched between the faces by the learned potential PET-MAD, with every mass set to 25 u, under restraints that keep the channel whole, its back bonds free of anions, the anions apart and the film unpolarised. Then r²SCAN relaxed it for up to about eight steps at one k-point, with the channel's inner planes held, and lined up the two sides by the potentials at their atoms. The insulator's edges are medians over 6 cells of the glass alone, which PET-MAD quenched and r²SCAN relaxed. They are from PBE0 with 1/ε∞ of exact exchange, in one snapshot of PET-MAD's zero-point and 300 K vibrations. The channel's edges are HSE06's at r²SCAN's lattice, with the valence edge raised as spin–orbit coupling raises r²SCAN's. The code is our DFT code, but for the channel's lattice and spin–orbit shift and the glass's ε∞, which are VASP's.", "check_against_measurements": {"summary": "This method failed its check, against internal photoemission from one group on 12 channels and photoemission from seven groups on silicon. Between channels, a change in the insulator's conduction edge over the channel's valence edge was 0.68 eV off (root mean square), where 0.5 was allowed and predicting no change gives 0.70. A change of insulator was 0.69 eV off for electrons, against 0.64, and 0.87 for holes, against 0.92. Without silica, both were about twice as far off as predicting no change. Against internal photoemission, the conduction edges of insulators other than silica lay 0.5 eV too low on silicon, on average, and 0.5 eV too high on germanium. Barriers for holes were 0.7 eV too high on average, and Al₂O₃'s and HfO₂'s on silicon 0.9 to 2.3 eV too high. Nine of the alloy channels weren't compared, SiGe among them. The channel's gap, which the barrier for electrons subtracts, is unchecked, as are the density, the permittivity and the bonds.", "properties": {}}, "caveats": ["The potential feels no long-range field, and it sets where the ions near the interface end up, and so the interface's dipole. Melting eight pairs again in r²SCAN moved their mean barriers by up to 0.7 eV, and the standard errors leave that out.", "A stack has a gap if r²SCAN gives it over 0.3 eV at its one k-point. The others are averaged in, and the mean is unsound if they are the majority.", "By our own rule, a cell is partly crystallised if its cations' strongest Bragg peak is over half a perfect crystal's. Glassy ones have 0.15 to 0.4 of it, and some lie between.", "The hybrid's gaps of these glasses can miss those of real films by about 2 eV either way. Silica's is 9.9 eV against a measured 8.9 (Afanas'ev and Stesmans, 2000)."], "why_null": "On silicon, melts by this potential put the conduction edges of Al₂O₃, AlN and ZrO₂ 0.9 to 1.7 eV below those from internal photoemission, so such melts' barriers are left null where the cations are mostly Al or mostly Zr.", "against_photoemission": "In this design's mean, the insulator's conduction edge over the channel's valence edge is 1.86 eV below one group's measured value, and the barrier for holes is 0.30 eV below what follows from that group's gap of the insulator.", "this_stack": {"electron_barrier_ev": null, "hole_barrier_ev": null, "r2scan_gap_at_one_k_point_ev": 0.217}, "mean_of_all_stacks": {"electron_barrier_ev": null, "hole_barrier_ev": null, "percent_with_a_gap": 50.0}, "partly_crystallised": false, "strongest_bragg_peak_of_the_cations": 0.347, "mean_atom_of_the_channel_faces": {"bonds_to_insulator_anions": 2.0, "bonds_to_insulator_cations": 0.625, "bonds_along_the_face": 0.0, "share_with_under_four_bonds": 0.0}, "largest_force_left_ev_angstrom": 0.061, "quench_ps": 13.8, "structure_from_learned_potential": {"lattice_angstrom": [[10.88, 0.0, 0.0], [0.0, 10.88, 0.0], [0.0, 0.0, 32.798]], "sites_fractional": [["Si", 0.0457, 0.9845, 0.4219], ["Si", 0.1998, 0.2445, 0.431], ["Si", 0.9346, 0.4988, 0.423], ["Si", 0.2775, 0.7566, 0.414], ["Si", 0.442, 0.004, 0.412], ["Si", 0.7779, 0.2433, 0.4264], ["Si", 0.5311, 0.5133, 0.4122], ["Si", 0.7133, 0.7487, 0.4116], ["Si", 0.1039, 0.3907, 0.3844], ["Si", 0.3435, 0.1498, 0.3738], ["Si", 0.1366, 0.8626, 0.372], ["Si", 0.3867, 0.6203, 0.3707], ["Si", 0.639, 0.3587, 0.3772], ["Si", 0.8897, 0.1131, 0.3809], ["Si", 0.6073, 0.8968, 0.3736], ["Si", 0.8579, 0.6327, 0.3721], ["Si", 0.0024, 0.2499, 0.3368], ["Si", 0.2475, 0.0023, 0.3313], ["Si", 0.998, 0.7475, 0.3323], ["Si", 0.2452, 0.4957, 0.3355], ["Si", 0.4983, 0.2516, 0.3342], ["Si", 0.7544, 0.0045, 0.3346], ["Si", 0.5014, 0.7559, 0.331], ["Si", 0.7449, 0.4941, 0.3319], ["Si", 0.125, 0.125, 0.2902], ["Si", 0.375, 0.375, 0.2902], ["Si", 0.125, 0.625, 0.2902], ["Si", 0.375, 0.875, 0.2902], ["Si", 0.625, 0.125, 0.2902], ["Si", 0.875, 0.375, 0.2902], ["Si", 0.625, 0.625, 0.2902], ["Si", 0.875, 0.875, 0.2902], ["Si", 0.0, 0.0, 0.2488], ["Si", 0.25, 0.25, 0.2488], ["Si", 0.0, 0.5, 0.2488], ["Si", 0.25, 0.75, 0.2488], ["Si", 0.5, 0.0, 0.2488], ["Si", 0.75, 0.25, 0.2488], ["Si", 0.5, 0.5, 0.2488], ["Si", 0.75, 0.75, 0.2488], ["Si", 0.125, 0.375, 0.2073], ["Si", 0.375, 0.125, 0.2073], ["Si", 0.125, 0.875, 0.2073], ["Si", 0.375, 0.625, 0.2073], ["Si", 0.625, 0.375, 0.2073], ["Si", 0.875, 0.125, 0.2073], ["Si", 0.625, 0.875, 0.2073], ["Si", 0.875, 0.625, 0.2073], ["Si", 0.0, 0.25, 0.1659], ["Si", 0.25, 0.0, 0.1659], ["Si", 0.0, 0.75, 0.1659], ["Si", 0.25, 0.5, 0.1659], ["Si", 0.5, 0.25, 0.1659], ["Si", 0.75, 0.0, 0.1659], ["Si", 0.5, 0.75, 0.1659], ["Si", 0.75, 0.5, 0.1659], ["Si", 0.125, 0.125, 0.1244], ["Si", 0.375, 0.375, 0.1244], ["Si", 0.125, 0.625, 0.1244], ["Si", 0.375, 0.875, 0.1244], ["Si", 0.625, 0.125, 0.1244], ["Si", 0.875, 0.375, 0.1244], ["Si", 0.625, 0.625, 0.1244], ["Si", 0.875, 0.875, 0.1244], ["Si", 0.9986, 0.9991, 0.0828], ["Si", 0.2565, 0.2503, 0.0826], ["Si", 0.0091, 0.4985, 0.0811], ["Si", 0.2482, 0.7485, 0.0838], ["Si", 0.5074, 0.9962, 0.084], ["Si", 0.7445, 0.2604, 0.0826], ["Si", 0.5081, 0.4959, 0.0824], ["Si", 0.7595, 0.7495, 0.0796], ["Si", 0.1577, 0.392, 0.0394], ["Si", 0.3798, 0.118, 0.0443], ["Si", 0.1127, 0.8601, 0.0421], ["Si", 0.3941, 0.6374, 0.046], ["Si", 0.6229, 0.3772, 0.0347], ["Si", 0.8915, 0.1505, 0.046], ["Si", 0.6454, 0.8921, 0.0395], ["Si", 0.8914, 0.623, 0.0369], ["Si", 0.0102, 0.2895, 0.0021], ["Si", 0.2519, 0.9789, 0.0081], ["Si", 0.0428, 0.7107, 0.9883], ["Si", 0.285, 0.533, 0.9956], ["Si", 0.504, 0.2199, 0.9958], ["Si", 0.752, 0.0557, 0.0032], ["Si", 0.4858, 0.7922, 0.0057], ["Si", 0.7827, 0.4876, 0.9942], ["N", 0.2665, 0.1182, 0.8907], ["Al", 0.2416, 0.7188, 0.8537], ["N", 0.1843, 0.6404, 0.9705], ["N", 0.6347, 0.5825, 0.5358], ["Al", 0.4685, 0.6478, 0.5426], ["N", 0.8242, 0.3669, 0.5404], ["N", 0.8211, 0.5946, 0.8657], ["N", 0.8052, 0.3148, 0.7479], ["N", 0.1262, 0.1027, 0.4499], ["Al", 0.2804, 0.0847, 0.4811], ["N", 0.2296, 0.9604, 0.6042], ["N", 0.9741, 0.7441, 0.9422], ["Al", 0.6313, 0.6805, 0.4819], ["Al", 0.4663, 0.2351, 0.5731], ["N", 0.5049, 0.6843, 0.8798], ["Al", 0.4405, 0.9011, 0.4848], ["Al", 0.3875, 0.0061, 0.6306], ["N", 0.476, 0.7343, 0.4939], ["Al", 0.2416, 0.1718, 0.9431], ["Al", 0.631, 0.9383, 0.6988], ["Al", 0.1693, 0.1143, 0.584], ["Al", 0.1239, 0.7962, 0.7094], ["N", 0.5831, 0.9779, 0.514], ["Al", 0.7903, 0.8362, 0.635], ["Al", 0.2199, 0.5297, 0.9167], ["Al", 0.8675, 0.1915, 0.5503], ["Al", 0.2747, 0.8483, 0.5632], ["Al", 0.0136, 0.8174, 0.8018], ["N", 0.3671, 0.8766, 0.43], ["Al", 0.181, 0.5726, 0.5278], ["Al", 0.5197, 0.578, 0.9317], ["Al", 0.7541, 0.6832, 0.5601], ["Al", 0.7505, 0.1833, 0.9378], ["N", 0.5173, 0.0759, 0.5984], ["N", 0.6515, 0.0868, 0.8023], ["Al", 0.0823, 0.5626, 0.7569], ["Al", 0.6148, 0.6153, 0.6924], ["Al", 0.4624, 0.3032, 0.9086], ["Al", 0.9752, 0.2883, 0.7255], ["Al", 0.8442, 0.9126, 0.5597], ["Al", 0.8751, 0.0115, 0.6947], ["Al", 0.1469, 0.1062, 0.689], ["N", 0.512, 0.6352, 0.739], ["N", 0.3444, 0.5282, 0.5256], ["Al", 0.8456, 0.7409, 0.7321], ["Al", 0.8218, 0.4754, 0.729], ["Al", 0.2971, 0.5595, 0.6843], ["Al", 0.0139, 0.0506, 0.4991], ["Al", 0.6728, 0.1182, 0.6272], ["N", 0.1753, 0.0316, 0.9674], ["N", 0.5261, 0.2863, 0.5211], ["N", 0.7344, 0.8189, 0.905], ["N", 0.2731, 0.5563, 0.7483], ["N", 0.4371, 0.0769, 0.4596], ["N", 0.7244, 0.5583, 0.9486], ["Al", 0.5645, 0.8143, 0.9113], ["Al", 0.7344, 0.4643, 0.8991], ["N", 0.4311, 0.7816, 0.5793], ["Al", 0.5874, 0.0829, 0.8584], ["Al", 0.7608, 0.7614, 0.8497], ["Al", 0.5755, 0.4118, 0.6454], ["Al", 0.9377, 0.2361, 0.6357], ["Al", 0.7272, 0.9254, 0.7892], ["Al", 0.0688, 0.8295, 0.9018], ["Al", 0.2743, 0.2355, 0.7651], ["N", 0.5574, 0.4402, 0.8933], ["Al", 0.6159, 0.6318, 0.7831], ["N", 0.0248, 0.894, 0.4688], ["Al", 0.649, 0.4041, 0.5439], ["Al", 0.0781, 0.1525, 0.7958], ["N", 0.0186, 0.5014, 0.8107], ["N", 0.4997, 0.733, 0.9567], ["Al", 0.3704, 0.6129, 0.473], ["N", 0.8252, 0.3206, 0.9114], ["N", 0.9935, 0.4628, 0.7186], ["N", 0.1007, 0.1709, 0.6353], ["Al", 0.1652, 0.2977, 0.5316], ["Al", 0.487, 0.8085, 0.839], ["Al", 0.8396, 0.5507, 0.6457], ["Al", 0.1684, 0.8176, 0.4914], ["N", 0.9216, 0.163, 0.8217], ["Al", 0.3134, 0.7599, 0.9523], ["N", 0.7189, 0.4616, 0.6799], ["Al", 0.4442, 0.5505, 0.8552], ["N", 0.948, 0.8682, 0.606], ["Al", 0.3832, 0.9497, 0.7064], ["Al", 0.3298, 0.9679, 0.8954], ["N", 0.5163, 0.4953, 0.8077], ["Al", 0.7745, 0.2166, 0.7915], ["Al", 0.8198, 0.689, 0.928], ["N", 0.4858, 0.2299, 0.8565], ["Al", 0.9908, 0.7303, 0.5723], ["N", 0.1182, 0.1962, 0.7399], ["O", 0.5667, 0.3675, 0.5933], ["N", 0.9609, 0.4153, 0.6333], ["N", 0.9136, 0.403, 0.9833], ["Al", 0.3205, 0.177, 0.8428], ["Al", 0.9163, 0.437, 0.4964], ["N", 0.5936, 0.2441, 0.6677], ["N", 0.2244, 0.6895, 0.4598], ["Al", 0.1503, 0.4245, 0.84], ["N", 0.487, 0.5764, 0.6546], ["N", 0.2743, 0.8544, 0.7356], ["Al", 0.3995, 0.3788, 0.4945], ["N", 0.7785, 0.5931, 0.767], ["N", 0.6428, 0.1537, 0.9804], ["N", 0.0159, 0.732, 0.7514], ["Al", 0.4609, 0.7348, 0.6324], ["N", 0.8142, 0.1762, 0.6023], ["Al", 0.5797, 0.3649, 0.8379], ["N", 0.4388, 0.4727, 0.4513], ["N", 0.4703, 0.8736, 0.6643], ["Al", 0.7391, 0.2785, 0.6954], ["N", 0.9872, 0.9808, 0.8971], ["Al", 0.732, 0.9836, 0.4831], ["N", 0.739, 0.9844, 0.6591], ["N", 0.6326, 0.7853, 0.8107], ["N", 0.338, 0.7875, 0.8119], ["Al", 0.9072, 0.7539, 0.4775], ["N", 0.3573, 0.8746, 0.9915], ["Al", 0.9972, 0.5893, 0.8614], ["N", 0.155, 0.6576, 0.6758], ["N", 0.8882, 0.1866, 0.6882], ["N", 0.4037, 0.2366, 0.9553], ["N", 0.428, 0.2905, 0.7463], ["N", 0.9403, 0.5857, 0.4677], ["N", 0.0683, 0.4437, 0.5357], ["N", 0.0621, 0.1599, 0.5414], ["N", 0.8503, 0.0484, 0.9607], ["Al", 0.8259, 0.2314, 0.864], ["N", 0.1483, 0.7319, 0.5467], ["N", 0.2015, 0.2769, 0.8168], ["N", 0.7509, 0.8123, 0.4606], ["N", 0.4935, 0.943, 0.8777], ["Al", 0.8404, 0.4928, 0.8122], ["N", 0.0989, 0.976, 0.8055], ["N", 0.3615, 0.5045, 0.9486], ["N", 0.8542, 0.0387, 0.5214], ["N", 0.776, 0.9037, 0.7352], ["N", 0.2613, 0.2692, 0.4835], ["N", 0.0694, 0.2402, 0.9528], ["Al", 0.4259, 0.469, 0.7588], ["N", 0.2746, 0.5455, 0.8609], ["N", 0.8723, 0.3626, 0.4461], ["Al", 0.5027, 0.1156, 0.7743], ["Al", 0.4623, 0.1885, 0.6991], ["N", 0.3229, 0.0974, 0.6778], ["N", 0.6352, 0.6211, 0.43], ["N", 0.7461, 0.3491, 0.8303], ["N", 0.7803, 0.7007, 0.6769], ["N", 0.2877, 0.2468, 0.5788], ["Al", 0.2592, 0.9349, 0.7883], ["Al", 0.2274, 0.2915, 0.6307], ["N", 0.248, 0.819, 0.9035], ["Al", 0.0824, 0.4919, 0.6684], ["N", 0.3454, 0.0843, 0.7936], ["Al", 0.0787, 0.9332, 0.6323], ["N", 0.2367, 0.415, 0.6647], ["Al", 0.3527, 0.7106, 0.7576], ["Al", 0.8187, 0.966, 0.911], ["Al", 0.9378, 0.4514, 0.5771], ["N", 0.7074, 0.1421, 0.459], ["Al", 0.964, 0.0051, 0.8418], ["N", 0.28, 0.9384, 0.5132], ["Al", 0.5639, 0.1451, 0.489], ["N", 0.5206, 0.0386, 0.7256], ["N", 0.7006, 0.8343, 0.5861], ["Al", 0.5634, 0.9239, 0.5672], ["N", 0.0702, 0.7393, 0.8515], ["N", 0.0717, 0.4657, 0.8959], ["Al", 0.9772, 0.3694, 0.9305], ["N", 0.051, 0.9531, 0.6878], ["N", 0.8612, 0.8775, 0.8231], ["N", 0.7311, 0.1018, 0.8878], ["N", 0.8785, 0.7665, 0.5318], ["Al", 0.0221, 0.0681, 0.9467], ["N", 0.874, 0.6067, 0.5929]]}, "structure_after_r2scan": {"lattice_angstrom": [[10.88, 0.0, 0.0], [0.0, 10.88, 0.0], [0.0, 0.0, 32.798]], "sites_fractional": [["Si", 0.0405, 0.972, 0.4198], ["Si", 0.1935, 0.2322, 0.4294], ["Si", 0.9348, 0.4877, 0.4206], ["Si", 0.2763, 0.7469, 0.4107], ["Si", 0.4392, 0.9947, 0.4096], ["Si", 0.7753, 0.2297, 0.4239], ["Si", 0.5265, 0.5009, 0.4097], ["Si", 0.7088, 0.738, 0.4095], ["Si", 0.1021, 0.3842, 0.3838], ["Si", 0.3404, 0.1441, 0.3735], ["Si", 0.1351, 0.8549, 0.3702], ["Si", 0.3866, 0.6113, 0.3691], ["Si", 0.6375, 0.3485, 0.3765], ["Si", 0.8883, 0.1026, 0.3796], ["Si", 0.6061, 0.8914, 0.3732], ["Si", 0.857, 0.6266, 0.3717], ["Si", 0.0002, 0.2449, 0.3361], ["Si", 0.2446, 0.9991, 0.3306], ["Si", 0.9943, 0.743, 0.3313], ["Si", 0.2425, 0.4916, 0.3343], ["Si", 0.4949, 0.2474, 0.3333], ["Si", 0.7516, 0.9997, 0.3336], ["Si", 0.4988, 0.7521, 0.3304], ["Si", 0.7415, 0.4899, 0.3316], ["Si", 0.125, 0.125, 0.2902], ["Si", 0.375, 0.375, 0.2902], ["Si", 0.125, 0.625, 0.2902], ["Si", 0.375, 0.875, 0.2902], ["Si", 0.625, 0.125, 0.2902], ["Si", 0.875, 0.375, 0.2902], ["Si", 0.625, 0.625, 0.2902], ["Si", 0.875, 0.875, 0.2902], ["Si", 0.0, 0.0, 0.2488], ["Si", 0.25, 0.25, 0.2488], ["Si", 0.0, 0.5, 0.2488], ["Si", 0.25, 0.75, 0.2488], ["Si", 0.5, 0.0, 0.2488], ["Si", 0.75, 0.25, 0.2488], ["Si", 0.5, 0.5, 0.2488], ["Si", 0.75, 0.75, 0.2488], ["Si", 0.125, 0.375, 0.2073], ["Si", 0.375, 0.125, 0.2073], ["Si", 0.125, 0.875, 0.2073], ["Si", 0.375, 0.625, 0.2073], ["Si", 0.625, 0.375, 0.2073], ["Si", 0.875, 0.125, 0.2073], ["Si", 0.625, 0.875, 0.2073], ["Si", 0.875, 0.625, 0.2073], ["Si", 0.0, 0.25, 0.1659], ["Si", 0.25, 0.0, 0.1659], ["Si", 0.0, 0.75, 0.1659], ["Si", 0.25, 0.5, 0.1659], ["Si", 0.5, 0.25, 0.1659], ["Si", 0.75, 0.0, 0.1659], ["Si", 0.5, 0.75, 0.1659], ["Si", 0.75, 0.5, 0.1659], ["Si", 0.125, 0.125, 0.1244], ["Si", 0.375, 0.375, 0.1244], ["Si", 0.125, 0.625, 0.1244], ["Si", 0.375, 0.875, 0.1244], ["Si", 0.625, 0.125, 0.1244], ["Si", 0.875, 0.375, 0.1244], ["Si", 0.625, 0.625, 0.1244], ["Si", 0.875, 0.875, 0.1244], ["Si", 0.9988, 0.9984, 0.0825], ["Si", 0.256, 0.2486, 0.0821], ["Si", 0.006, 0.4994, 0.081], ["Si", 0.2458, 0.7507, 0.0835], ["Si", 0.504, 0.9981, 0.0829], ["Si", 0.744, 0.2593, 0.0824], ["Si", 0.5055, 0.4979, 0.0818], ["Si", 0.7558, 0.7512, 0.0796], ["Si", 0.1517, 0.3878, 0.039], ["Si", 0.3744, 0.1151, 0.0412], ["Si", 0.1115, 0.8619, 0.0399], ["Si", 0.3886, 0.6386, 0.0449], ["Si", 0.6185, 0.3754, 0.0342], ["Si", 0.8875, 0.1459, 0.0451], ["Si", 0.6406, 0.8914, 0.0379], ["Si", 0.8821, 0.6221, 0.0366], ["Si", 0.0033, 0.2849, 0.002], ["Si", 0.2526, 0.972, 0.003], ["Si", 0.0322, 0.7104, 0.9898], ["Si", 0.2719, 0.5336, 0.9962], ["Si", 0.5018, 0.2212, 0.9948], ["Si", 0.7485, 0.0546, 0.0015], ["Si", 0.4831, 0.7887, 0.0033], ["Si", 0.777, 0.481, 0.9942], ["N", 0.2662, 0.1197, 0.8896], ["Al", 0.2317, 0.7088, 0.853], ["N", 0.1659, 0.6336, 0.9711], ["N", 0.6283, 0.5667, 0.5326], ["Al", 0.4624, 0.6333, 0.5399], ["N", 0.8164, 0.3473, 0.537], ["N", 0.807, 0.5782, 0.8593], ["N", 0.7913, 0.2959, 0.7448], ["N", 0.1197, 0.0894, 0.4484], ["Al", 0.2748, 0.0701, 0.4789], ["N", 0.2209, 0.9428, 0.604], ["N", 0.9626, 0.7446, 0.943], ["Al", 0.6242, 0.6664, 0.4789], ["Al", 0.4605, 0.2182, 0.5702], ["N", 0.4988, 0.6744, 0.8786], ["Al", 0.4347, 0.8863, 0.4819], ["Al", 0.379, 0.991, 0.6281], ["N", 0.4689, 0.7193, 0.4914], ["Al", 0.2377, 0.1779, 0.9416], ["Al", 0.6212, 0.9227, 0.6958], ["Al", 0.155, 0.0966, 0.5864], ["Al", 0.1135, 0.8078, 0.7127], ["N", 0.5779, 0.9626, 0.5112], ["Al", 0.7859, 0.8186, 0.6325], ["Al", 0.2059, 0.5264, 0.9156], ["Al", 0.861, 0.1717, 0.5471], ["Al", 0.2674, 0.8356, 0.561], ["Al", 0.0032, 0.8038, 0.8012], ["N", 0.3652, 0.8666, 0.4271], ["Al", 0.1757, 0.5541, 0.529], ["Al", 0.5159, 0.5716, 0.9305], ["Al", 0.7467, 0.6672, 0.5574], ["Al", 0.748, 0.1784, 0.9356], ["N", 0.5092, 0.0586, 0.5955], ["N", 0.644, 0.0678, 0.8006], ["Al", 0.0671, 0.55, 0.7562], ["Al", 0.6085, 0.6002, 0.6894], ["Al", 0.4604, 0.286, 0.905], ["Al", 0.9583, 0.2639, 0.7255], ["Al", 0.8422, 0.8946, 0.5585], ["Al", 0.8674, 0.9954, 0.6913], ["Al", 0.1379, 0.0936, 0.6846], ["N", 0.499, 0.6221, 0.7353], ["N", 0.3381, 0.5136, 0.5235], ["Al", 0.8348, 0.7252, 0.7297], ["Al", 0.8075, 0.4574, 0.7268], ["Al", 0.2409, 0.5791, 0.6806], ["Al", 0.0107, 0.0323, 0.4978], ["Al", 0.6629, 0.0988, 0.6242], ["N", 0.1863, 0.0189, 0.9576], ["N", 0.5198, 0.2707, 0.5184], ["N", 0.7283, 0.8112, 0.9037], ["N", 0.2502, 0.5591, 0.741], ["N", 0.4311, 0.065, 0.4578], ["N", 0.7187, 0.551, 0.9471], ["Al", 0.5565, 0.8084, 0.9104], ["Al", 0.7283, 0.4615, 0.8978], ["N", 0.4258, 0.7702, 0.5764], ["Al", 0.5794, 0.0687, 0.8581], ["Al", 0.7499, 0.7466, 0.8494], ["Al", 0.5711, 0.4002, 0.6414], ["Al", 0.9238, 0.2114, 0.633], ["Al", 0.7178, 0.9074, 0.7873], ["Al", 0.0591, 0.8181, 0.9012], ["Al", 0.265, 0.2259, 0.7624], ["N", 0.5492, 0.4303, 0.8907], ["Al", 0.602, 0.6202, 0.7809], ["N", 0.0191, 0.8788, 0.4665], ["Al", 0.6416, 0.3878, 0.5405], ["Al", 0.0711, 0.1402, 0.7943], ["N", 0.008, 0.4887, 0.8083], ["N", 0.5057, 0.724, 0.9557], ["Al", 0.3619, 0.5983, 0.4701], ["N", 0.8191, 0.3156, 0.9075], ["N", 0.9818, 0.4438, 0.7169], ["N", 0.096, 0.1795, 0.6351], ["Al", 0.1587, 0.2784, 0.5304], ["Al", 0.4753, 0.7999, 0.8395], ["Al", 0.8236, 0.5347, 0.6428], ["Al", 0.1621, 0.8007, 0.4884], ["N", 0.9122, 0.1508, 0.8184], ["Al", 0.3109, 0.7336, 0.9508], ["N", 0.7098, 0.4438, 0.6783], ["Al", 0.4359, 0.5402, 0.8543], ["N", 0.9456, 0.8418, 0.6056], ["Al", 0.3755, 0.9397, 0.7041], ["Al", 0.3059, 0.9642, 0.9076], ["N", 0.5003, 0.4858, 0.8045], ["Al", 0.7621, 0.2002, 0.7894], ["Al", 0.8048, 0.6953, 0.9365], ["N", 0.4825, 0.2179, 0.8526], ["Al", 0.9831, 0.7094, 0.5697], ["N", 0.1079, 0.1828, 0.7376], ["O", 0.5627, 0.3492, 0.5903], ["N", 0.9296, 0.3894, 0.6301], ["N", 0.9042, 0.3932, 0.9813], ["Al", 0.3159, 0.1674, 0.8406], ["Al", 0.909, 0.4211, 0.4933], ["N", 0.5828, 0.2291, 0.6641], ["N", 0.2209, 0.6787, 0.4557], ["Al", 0.1415, 0.4145, 0.8391], ["N", 0.5059, 0.567, 0.6457], ["N", 0.268, 0.8523, 0.736], ["Al", 0.3932, 0.3642, 0.4919], ["N", 0.7657, 0.5785, 0.7635], ["N", 0.6381, 0.151, 0.9772], ["N", 0.0061, 0.7203, 0.7497], ["Al", 0.4626, 0.7234, 0.6291], ["N", 0.8055, 0.1507, 0.5989], ["Al", 0.5707, 0.3565, 0.8348], ["N", 0.4341, 0.4593, 0.4492], ["N", 0.4671, 0.8603, 0.6631], ["Al", 0.7263, 0.2622, 0.6923], ["N", 0.9811, 0.9722, 0.8944], ["Al", 0.728, 0.9673, 0.4809], ["N", 0.7308, 0.9668, 0.6564], ["N", 0.6202, 0.7728, 0.8091], ["N", 0.3284, 0.7759, 0.8105], ["Al", 0.9013, 0.7377, 0.4756], ["N", 0.3565, 0.8684, 0.984], ["Al", 0.9828, 0.5776, 0.8593], ["N", 0.154, 0.7158, 0.6656], ["N", 0.875, 0.1694, 0.6857], ["N", 0.3993, 0.2419, 0.9537], ["N", 0.4072, 0.2911, 0.7393], ["N", 0.9388, 0.5707, 0.4666], ["N", 0.0626, 0.4254, 0.5364], ["N", 0.0541, 0.1425, 0.5414], ["N", 0.8476, 0.0449, 0.9582], ["Al", 0.8171, 0.2238, 0.861], ["N", 0.1423, 0.7157, 0.5449], ["N", 0.1936, 0.2671, 0.8143], ["N", 0.7447, 0.7976, 0.4592], ["N", 0.4811, 0.9346, 0.8782], ["Al", 0.8275, 0.4808, 0.81], ["N", 0.089, 0.9637, 0.8033], ["N", 0.3499, 0.5259, 0.9472], ["N", 0.8512, 0.0186, 0.5194], ["N", 0.7637, 0.8862, 0.7327], ["N", 0.2542, 0.2548, 0.4822], ["N", 0.0658, 0.2331, 0.9523], ["Al", 0.4109, 0.4636, 0.7531], ["N", 0.2653, 0.5347, 0.8591], ["N", 0.8687, 0.3511, 0.4431], ["Al", 0.497, 0.0894, 0.7734], ["Al", 0.4519, 0.1772, 0.6969], ["N", 0.3149, 0.0822, 0.6756], ["N", 0.6302, 0.61, 0.4269], ["N", 0.735, 0.3345, 0.8256], ["N", 0.7745, 0.6828, 0.6744], ["N", 0.2819, 0.2313, 0.577], ["Al", 0.2523, 0.9259, 0.7886], ["Al", 0.2189, 0.2961, 0.6245], ["N", 0.2373, 0.8026, 0.9027], ["Al", 0.0489, 0.4295, 0.6655], ["N", 0.3374, 0.0762, 0.791], ["Al", 0.0906, 0.8573, 0.6358], ["N", 0.2108, 0.4328, 0.6549], ["Al", 0.3414, 0.7048, 0.7555], ["Al", 0.813, 0.9596, 0.9098], ["Al", 0.9244, 0.4313, 0.574], ["N", 0.7053, 0.1283, 0.4574], ["Al", 0.9522, 0.9934, 0.8396], ["N", 0.2726, 0.9226, 0.5106], ["Al", 0.5597, 0.13, 0.4864], ["N", 0.5138, 0.0281, 0.723], ["N", 0.6948, 0.8189, 0.5837], ["Al", 0.5571, 0.9074, 0.564], ["N", 0.0591, 0.7263, 0.8502], ["N", 0.0611, 0.4572, 0.8936], ["Al", 0.9689, 0.3613, 0.9296], ["N", 0.04, 0.9457, 0.6856], ["N", 0.8512, 0.8631, 0.8211], ["N", 0.7258, 0.0943, 0.8855], ["N", 0.8727, 0.7495, 0.53], ["Al", 0.0209, 0.0617, 0.9437], ["N", 0.8632, 0.586, 0.5904]]}, "definitions": "The barrier for holes is the channel's valence edge less the insulator's, and that for electrons is the insulator's conduction edge less the channel's. By our own rule, the glass's valence edge passes over one filled level for every 20 anions, which in oxides usually puts it 0.2 to 0.7 eV under the highest, and with nitrogen can put it further. Its conduction edge passes over up to as many empty levels that are spread over fewer than ten atoms.", "run_times": ["r²SCAN and HSE06 on the channel's crystal in our DFT code (8 atoms): 26 s on 16 vCPUs (Intel Xeon).", "melt, quench and vibrations of the glass with PET-MAD, 6 runs (142 atoms): 3,089 to 3,964 s each on 4 vCPUs (AMD EPYC).", "r²SCAN relaxation of the glass in our DFT code, 6 runs (142 atoms): 77 to 174 s each on 16 vCPUs (AMD EPYC, Intel Xeon).", "levels of the glass in our DFT code, once with HSE06 and twice with dielectric-dependent PBE0, 6 runs (142 atoms): 147 to 551 s each on 16 vCPUs (AMD EPYC, Intel Xeon).", "melt and quench of the insulator on the channel with PET-MAD, 10 runs (265 atoms): 791 to 3,339 s each on 16 vCPUs (AMD EPYC, Intel Xeon).", "r²SCAN relaxation of the stack in our DFT code, 10 runs (265 atoms): 75 to 267 s each on 16 vCPUs (AMD EPYC, Intel Xeon)."]}